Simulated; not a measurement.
{"formula": "Mn3B", "space_group": "Cmcm", "property": "surface energy and work function", "of": {"face": "(0 0 1)", "terminations": ["Mn, with Mn at 0.81 Å beneath it as cut", "MnB, with Mn at 1.32 Å beneath it as cut"]}, "method": {"name": "r²SCAN on a slab", "program": "dft", "known_error": "In our r²SCAN tests on four faces of Fe and Ni, work functions were 0.25 to 1.0 eV too low, and Fe's mean surface energy matched measurement; other magnets' are untested."}, "notes": ["The slab was started in the crystal's magnetic order, and no other was tried at the face.", "The surface stress is rough: in our test on one face of a metal, it went from 0.8 to 1.9 N/m with the mesh and the thickness.", "The moments are sizes, for each element's outermost atoms, however deep those lie. Each is within a sphere whose radius is about 0.4 of its atom's shortest bond, so a change in that bond at the face changes the value by that alone.", "The cut breaks 48.1 Mn–Mn (2.61 to 2.76 Å) and 24.1 Mn–B (2.14 to 2.37 Å) bonds per nm², for the two new faces together.", "The slab's two sides differ, so its energy and stress are their means, and any pair of numbers is in the order of the terminations.", "The slab is bare and stoichiometric. A learned potential (PET-OMat) chose its cut and starting positions, from which r²SCAN relaxed it, with its middle held. A reconstruction may have been missed, and no other thickness was tried.", "The remaining notes are on the crystal's structure and ground state.", "r²SCAN can give a metal moments that are too large, or that the real one lacks, and can choose the wrong order."], "caution": "The crystal's structure or ground state is in some doubt; see the notes after the results.", "values": {"mean_surface_energy_J_per_m2": 2.52, "work_function_eV": [4.02, 4.18], "mean_tensile_surface_stress_averaged_over_directions_N_per_m": 1.3, "outer_atoms_move_out_from_slab_middle_A": [{"Mn": 0.1}, {"Mn": -0.01, "B": -0.21}], "moment_within_spheres_of_topmost_atoms_μB": [{"Mn": 3.87}, {"Mn": 3.43}], "their_moment_within_spheres_in_the_crystal_μB": [{"Mn": 2.66}, {"Mn": 2.94}]}, "structure": {"cell": {"a": 2.998, "b": 8.318, "c": 6.904}, "sites": [["Mn", "4c", 0, 0.0691, 0.25], ["Mn", "8f", 0, 0.3597, 0.0588], ["B", "4c", 0, 0.7635, 0.25]], "relaxed_in": "r²SCAN", "starting_structure": "a calculated one from the Alexandria database", "slab": {"atoms": 32, "thickness_A": 13.8, "surface_cell": {"a": 4.43, "b": 6.0, "gamma": 70.0}}}, "ground_state": {"method": "r²SCAN", "program": "dft", "energy_above_hull_meV_per_atom": 18, "magnetic_order": "antiferromagnetic"}, "notes_on_the_results": {"notes": ["The remaining notes are on the crystal's structure and ground state.", "In its magnetic order, a distortion shifts atoms by up to 0.08 Å, which is averaged out in the structure that is given."]}, "run_times": {"this_property": ["The learned potential PET-OMat, first guess at the structure, which DFT may not use (16 atoms): 15 s on 4 vCPUs (AMD EPYC).", "The learned potential PET-OMat, screening and relaxations of candidate slabs, 4 runs: from 8 s (at most 116 atoms) to 3.6 min (at most 96 atoms, 12 faces) on 16 vCPUs, summing to 5.9 min.", "r²SCAN relaxation in a fixed cell, 4 runs (spin-polarised, cell with vacuum): from 66 s (48 atoms, 42 k-points, 6 steps) to 1.7 min (48 atoms, 35 k-points, 7 steps) on 16 vCPUs (AMD EPYC), summing to 6.0 min.", "r²SCAN single point, 7 runs (spin-polarised): from 35 s (16 atoms, 1,280 k-points) to 4.1 min (16 atoms, 1,330 k-points) on 16 vCPUs, summing to 11 min.", "Together these used 6.0 vCPU-hours.", "These runs were for 4 cuts of its faces together."]}}